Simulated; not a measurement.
{"formula": "IrPS", "space_group": "P2_1/c", "property": "band gap", "method": {"name": "HSE06, without phonons or spin–orbit coupling, but for the values that name the coupling", "program": "dft", "known_error": "In our tests on nine compounds of Pd, Pt or Ir without moments, none an oxide, fluoride or chloride, HSE06 missed the measured gap by 0.3 eV on average, either way."}, "notes": ["In our tests on eight semiconductors of Ru or Ir, HSE06's gaps were 0.3 eV wider than measured on average, and r²SCAN's were the nearer in six.", "HSE06's band edges were sought on its k-mesh, at points where the ground state's bands lie at or near their edges, and where its own levels pointed to a narrower gap. So a place that symmetry doesn't fix is usually taken from those bands, and is only rough.", "The change that spin–orbit coupling makes to the gap is from HSE06 made self-consistent with it.", "Coordinates of k are in the reciprocal axes of the conventional cell."], "structure": {"cell": {"a": 5.838, "b": 5.673, "c": 5.8, "beta": 102.1}, "sites": [["Ir", "4e", 0.2428, 0.008, 0.2483], ["P", "4e", 0.1451, 0.1157, 0.8534], ["S", "4e", 0.3433, 0.6146, 0.1606]], "relaxed_in": "r²SCAN", "starting_structure": "a calculated one from the Alexandria database"}, "values": {"band_gap_eV": 2.12, "gap_type": "indirect", "valence_top_at": "near k = (0.43, 0, −0.43)", "conduction_bottom_at": "near k = (0.43, 0, 0.23)", "least_direct_gap_eV": 2.51, "least_direct_gap_at": "near k = (0.5, 0, −0.33)", "band_gap_with_spin_orbit_eV": 2.15, "least_direct_gap_with_spin_orbit_eV": 2.52}, "ground_state": {"method": "r²SCAN", "program": "dft", "energy_above_hull_meV_per_atom": 41, "band_gap_eV": 1.58, "band_gap_with_spin_orbit_eV": 1.6, "magnetic_order": "none"}, "notes_on_the_results": {"notes": ["At their nearest, the two edges' k-points lie 0.29 Å⁻¹ apart.", "The remaining notes are on the crystal's structure and ground state.", "The crystal lies 41 meV per atom above another structure of this formula, one built by analogy with a form of IrSbS, in space group Pca2_1."]}, "run_times": {"this_property": ["HSE06 single point with band energies, 2 runs (12 atoms): 10 s (3×3×3 k-mesh, bands at 3 k-points) and 18 s (48 k-points, bands at 8 k-points) on 16 vCPUs (AMD EPYC).", "HSE06+SOC single point with band energies (12 atoms, 3×3×3 k-mesh, bands at 3 k-points): 71 s on 16 vCPUs (AMD EPYC).", "Together these used 26 vCPU-minutes."]}}